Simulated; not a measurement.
{"formula": "Pt2Zn2Ga", "space_group": "P-3m1", "property": "plasma frequency and Fermi velocity", "method": {"name": "r²SCAN", "program": "The DFT code and BoltzTraP2 26.3.1", "known_error": "In our tests on 28 metals, its plasma frequencies missed the measured ones by 13% in the median and were mostly too high, most of all in the magnets Fe and FeSn, at 1.7 and 2.6 times the measured."}, "notes": ["BoltzTraP2 interpolated the bands from 306 irreducible k-points. The sums over the Fermi surface are at 300 K, without spin–orbit coupling. The plasma frequency is Drude's, unscreened. All electrons are taken to have one mean free path λ, which isn't calculated. Correlations that make electrons heavier are left out."], "structure": {"cell": {"a": 4.209, "c": 5.266}, "sites": [["Pt", "2d", "1/3", "2/3", 0.1526], ["Zn", "2d", "1/3", "2/3", 0.6318], ["Ga", "1a", 0, 0, 0]], "relaxed_in": "r²SCAN", "starting_structure": "a calculated one from the Alexandria database"}, "values": {"plasma_frequency_eV": 6.84, "rms_fermi_velocity_1e5_m_per_s": 8.63, "resistivity_times_mean_free_path_1e-16_ohm_m2": 9.56, "lowest_plasma_frequency_eV": 5.89, "highest_plasma_frequency_eV": 7.27, "resistivity_times_mean_free_path_along_best_axis_1e-16_ohm_m2": 8.54, "resistivity_times_mean_free_path_along_worst_axis_1e-16_ohm_m2": 12.5}, "ground_state": {"method": "r²SCAN", "program": "dft", "energy_above_hull_meV_per_atom": 72, "magnetic_order": "none"}, "notes_on_the_results": {"notes": ["The plasma frequency is 7.27 eV in the ab plane and 5.89 along c, with a root mean square of 6.84. On their own k-mesh, these sums have 0.39 states per eV and atom at the Fermi level.", "The resistivity times λ is 8.54 × 10⁻¹⁶ Ω m² in the ab plane and 12.5 along c, with a harmonic mean of 9.56."]}, "run_times": {"this_property": ["r²SCAN single point with band energies, 3 runs (5 atoms, 800 k-points): from 12 s (bands at 101 k-points) to 16 s (bands at 320 k-points) on 4 vCPUs (AMD EPYC), summing to 41 s.", "BoltzTraP2, band interpolation and Boltzmann transport, 2 runs (5 atoms, 3 bands): 7 s (101 irreducible k-points) and 7 s (306 irreducible k-points) on 4 vCPUs (AMD EPYC).", "Together these used 3.7 vCPU-minutes."]}}